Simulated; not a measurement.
{"formula": "Ni2RhB", "space_group": "Cmcm", "property": "plasma frequency and Fermi velocity", "method": {"name": "r²SCAN", "program": "The DFT code and BoltzTraP2 26.3.1", "known_error": "In our tests on 28 metals, its plasma frequencies missed the measured ones by 13% in the median and were mostly too high, most of all in the magnets Fe and FeSn, at 1.7 and 2.6 times the measured."}, "notes": ["BoltzTraP2 interpolated the bands from 404 irreducible k-points. The sums over the Fermi surface are at 300 K, without spin–orbit coupling. The plasma frequency is Drude's, unscreened. All electrons are taken to have one mean free path λ, which isn't calculated. Correlations that make electrons heavier are left out.", "These are the figures of the magnetic order that is given, and can change much with that order."], "caution": "The crystal's structure or ground state is in some doubt; see the notes after the results.", "values": {"plasma_frequency_eV": 3.65, "rms_fermi_velocity_1e5_m_per_s": 2.5, "resistivity_times_mean_free_path_1e-16_ohm_m2": 10.5, "lowest_plasma_frequency_eV": 3.51, "highest_plasma_frequency_eV": 3.79, "resistivity_times_mean_free_path_along_best_axis_1e-16_ohm_m2": 9.86, "resistivity_times_mean_free_path_along_worst_axis_1e-16_ohm_m2": 11.5, "spin_polarisation_of_current_percent": 22}, "structure": {"cell": {"a": 2.847, "b": 8.268, "c": 6.832}, "sites": [["Ni", "8f", 0, 0.1424, 0.0666], ["Rh", "4c", 0, 0.4258, 0.25], ["B", "4c", 0, 0.7297, 0.25]], "relaxed_in": "r²SCAN", "starting_structure": "a calculated one, made by putting other elements into a structure from the Materials Project or the Crystallography Open Database and relaxing it with the learned potential PET-OMat"}, "ground_state": {"method": "r²SCAN", "program": "dft", "energy_above_hull_meV_per_atom": 16, "magnetic_order": "ferromagnetic", "kind_of_order_is_decided_in_this_method": false}, "notes_on_the_results": {"notes": ["The plasma frequency is 3.79 eV along b, 3.65 along a and 3.51 along c, with a root mean square of 3.65.", "The resistivity times λ is 9.86 × 10⁻¹⁶ Ω m² along a, 10.4 along b and 11.5 along c, with a harmonic mean of 10.5.", "The mean plasma frequency is 2.85 eV for the majority spin and 2.27 eV for the minority spin, which add in squares. In these sums the two spins have 0.24 and 0.58 states per eV and atom, with root-mean-square velocities of 3.58 and 1.85 × 10⁵ m/s. With one relaxation time, the current's spin polarisation is 22%, in favour of the majority spin.", "The remaining notes are on the crystal's structure and ground state.", "The magnetic order is undecided, since the lowest states are too close to rank with confidence. DFT often gives a metal weak moments that the real one lacks, so this one's may not be real."]}, "run_times": {"this_property": ["r²SCAN single point with band energies, 3 runs (8 atoms, 1,080 k-points, spin-polarised): from 17 s (bands at 171 k-points) to 22 s (bands at 320 k-points) on 16 vCPUs (AMD EPYC), summing to 61 s.", "BoltzTraP2, band interpolation and Boltzmann transport, 2 runs (8 atoms, 18 bands): 7 s (171 irreducible k-points) and 10 s (404 irreducible k-points) on 4 vCPUs (AMD EPYC).", "Together these used 17 vCPU-minutes."]}}